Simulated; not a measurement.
{"formula": "NaF", "space_group": "Fm-3m", "property": "the electronic and static permittivities, Born charges and optical vibrations at Γ", "method": {"name": "the dielectric response, starting from the crystal as relaxed in HSE06+D3", "program": "our DFT code", "run_in": "HSE06+D3", "as_run": ["Our DFT code calculated the response to a field and the vibrations at Γ by perturbation theory in HSE06+D3, for the relaxed crystal."], "by_quantity": ["birefringence: HSE06+D3, of the electrons alone, at long wavelengths; in size", "refractive index: HSE06+D3, of the electrons alone, at long wavelengths"], "in_general": "Perturbation theory gives the electronic permittivity and, except in most magnets, the Born charges. Where it can't take the ground state's functional, another stands in. Harmonic vibrations give the ions' part. Against measurements, r²SCAN's electronic permittivity was typically 5% off (HSE06's 2%), at worst 31% high or 66% low, and the top frequency 3%. Across 120 crystals, r²SCAN's static permittivity was typically 4% off below 20, and 21% above. Our DFT code gives the electrons' response and force constants. A repeat uses VASP. Our own scripts take slopes where runs give only forces or Berry phases, impose symmetry and sum rules, find the modes, and apply Gonze and Lee's formulas."}, "notes": ["Our DFT code calculated the response to a field and the vibrations at Γ by perturbation theory in HSE06+D3, for the relaxed crystal."], "values": {"electronic_permittivity": 1.78, "static_permittivity": 4.5, "refractive_index": 1.336, "birefringence": 0, "lowest_optical_vibration_at_Γ_in_cm⁻¹": 274, "highest_vibration_at_Γ_without_the_longitudinal_shift_in_cm⁻¹": 274, "highest_vibration_at_Γ_with_the_longitudinal_shift_in_cm⁻¹": 436}, "structure": {"cell": {"a": 4.547}, "sites": [["Na", "4a", 0, 0, 0], ["F", "4b", 0.5, 0.5, 0.5]], "relaxed_in": "HSE06+D3", "starting_structure": "a measured one from the Crystallography Open Database"}, "notes_on_the_results": {"notes": ["Electronic permittivity ε∞, with the ions held: 1.78. Well below the gap and above the vibrations, the mean gives a refractive index of 1.336.", "Born charges in e, as means over directions: Na +1.01, F −1.01.", "Static permittivity, with the ions free and the cell held: 4.53. The ions' part comes from the vibration at 274 cm⁻¹, whose kinetic energy is 55% F and 45% Na.", "Optical vibrations at Γ, without the longitudinal shift, in cm⁻¹: 274* (×3). Those marked * are infrared-active. With the field that a long polar wave brings, the highest frequency in any direction is 436 cm⁻¹."]}, "run_times": {"this_calculation": ["Our DFT code, HSE06+D3 DFPT Γ-point phonons with their ground state (2 atoms, 7×7×7 k-mesh): 7 s on 16 vCPUs (Intel Xeon).", "Our DFT code, HSE06 single point (2 atoms, 5×5×5 k-mesh): 2 s on 16 vCPUs (Intel Xeon).", "Our DFT code, HSE06 DFPT permittivity and Born charges with their ground state (2 atoms, 5×5×5 k-mesh): 9 s on 16 vCPUs (Intel Xeon).", "Together these used 4.8 vCPU-minutes."]}}